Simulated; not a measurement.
{"formula": "KLiHg2Cl6", "space_group": "R-3", "property": "electric field gradients and quadrupole couplings", "method": {"name": "r²SCAN+rVV10", "program": "dft", "known_error": "These runs use's own PAW data, which differ from the ground state's."}, "notes": ["The gradients are for atoms at rest. Vzz is the tensor's principal value of largest size. A coupling is the size of eQVzz/h, for the isotope's tabulated quadrupole moment Q (Stone, IAEA, INDC(NDS)-0833, 2021).", "Spin–orbit coupling is left out, which can move the gradients at and beside Hg. In our tests it moved some heavy elements' by next to nothing, and Bi's in Bi₂Se₃ by over half.", "We haven't compared a gradient at Hg with measurement, so the known error doesn't cover it.", "The remaining notes are on the crystal's structure and ground state.", "The gap of a halide in r²SCAN+rVV10 is typically 25 to 35% too narrow, by our tests."], "caution": "The crystal's structure or ground state is in some doubt; see the notes after the results.", "structure": {"cell": {"a": 6.598, "c": 22.146}, "sites": [["K", "3a", 0, 0, 0], ["Li", "3b", 0, 0, 0.5], ["Hg", "6c", 0, 0, 0.1755], ["Cl", "18f", 0.0109, 0.3264, 0.5663]], "relaxed_in": "r²SCAN+rVV10", "starting_structure": "a calculated one from the Alexandria database"}, "values": {"sites": {"K": {"Vzz_1e21_V_per_m2": -1.16, "asymmetry": 0.0, "isotope": "39K", "quadrupole_coupling_size_MHz": 1.69, "highest_NQR_line_MHz": 0.844}, "Li": {"Vzz_1e21_V_per_m2": -0.011, "asymmetry": 0.0, "isotope": "7Li", "quadrupole_coupling_size_MHz": 0.01, "highest_NQR_line_MHz": 0.005}, "Hg": {"Vzz_1e21_V_per_m2": 4.76, "asymmetry": 0.0, "Vzz_axis": "along c", "isotope": "201Hg", "quadrupole_coupling_size_MHz": 44.5, "highest_NQR_line_MHz": 22.3}, "Cl": {"Vzz_1e21_V_per_m2": -6.9, "asymmetry": 0.66, "isotope": "35Cl", "quadrupole_coupling_size_MHz": 13.6, "highest_NQR_line_MHz": 7.29}}}, "ground_state": {"method": "r²SCAN+rVV10", "program": "dft", "energy_above_hull_meV_per_atom": 41, "magnetic_order": "none"}, "notes_on_the_results": {"notes": ["The remaining notes are on the crystal's structure and ground state.", "The crystal's relaxation moved far from the starting structure."]}, "run_times": {"this_property": ["r²SCAN+rVV10 single point with electric field gradients (10 atoms, 196 k-points): 24 s on 4 vCPUs (Intel Xeon)."]}}